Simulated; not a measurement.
{"formula": "La6InSi2", "space_group": "Immm", "property": "Bader charges", "method": {"name": "r²SCAN, with Bader's analysis of the density", "program": "our DFT code", "known_error": "In our tests on over 100 crystals, our DFT code's and VASP's mean charges of an element differed by 0.01 e in the median, and by about 0.3 e at most, in perchlorates, where our DFT code's match a calculation with all the electrons."}, "notes": ["Sites are numbered by element in the order of the structure's list, and are given only where an element's atoms differ by 0.05 e or more.", "A Bader charge is not an oxidation state: in a salt it's usually smaller, and in an alloy it also counts how the atoms share the space.", "Our own script averages the atoms' charges, and gives any maximum of the density on a bond between two like atoms of a non-metal or metalloid to those atoms.", "Electrons between the atoms, as in an electride, count as an atom's unless the density has a maximum there."], "caution": "The crystal's structure or ground state is in some doubt; see the notes after the results.", "values": {"mean_charges_e": {"La": 0.86, "In": -1.96, "Si": -1.59}, "charges_of_unlike_sites_e": {"La1": 0.71, "La2": 0.95, "La3": 0.9, "In1": -1.83, "In2": -2.09}, "mean_basin_volumes_Å3": {"La": 30.2, "In": 44.2, "Si": 29.1}}, "structure": {"cell": {"a": 10.066, "b": 10.463, "c": 10.767}, "sites": [["La", "8l", 0, 0.2056, 0.241], ["La", "8m", 0.2931, 0, 0.32], ["La", "8n", 0.2752, 0.1825, 0], ["In", "2a", 0, 0, 0], ["In", "2c", 0.5, 0.5, 0], ["Si", "4g", 0, 0.3784, 0], ["Si", "4j", 0.5, 0, 0.1105]], "relaxed_in": "r²SCAN", "starting_structure": "a calculated one from the Alexandria database"}, "ground_state": {"method": "r²SCAN", "program": "our DFT code", "energy_above_hull_meV_per_atom": 11, "magnetic_order": "ferromagnetic", "kind_of_order_is_decided_in_this_method": false}, "notes_on_the_results": {"notes": ["The remaining notes are on the crystal's structure and ground state.", "The magnetic order is undecided, since the lowest states are too close to rank with confidence. DFT often gives a metal weak moments that the real one lacks, so this one's may not be real."]}, "run_times": {"this_property": ["Our DFT code, r²SCAN single point with Bader charges (18 atoms, 192 k-points, spin-polarised): 1.8 min on 16 vCPUs (AMD EPYC)."]}}